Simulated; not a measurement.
{"formula": "LaMg2VN4", "space_group": "Pmn2_1", "property": "large polarons", "method": {"name": "r²SCAN, by Fröhlich's model and Feynman's solution of it, from the band masses, the Born charges and the vibrations at Γ", "program": "dft", "known_error": "In our tests on six simple semiconductors and halides, the electrons' coupling lay within 20% of the value that follows from measurements in five (listed by Devreese, arXiv:cond-mat/0004497) and was half of it in CuCl (whose measured phonon we took from memory), and holes, edges of d or f bands and compounds of Pb, Bi or Po weren't tested."}, "notes": ["Masses are in electron masses, at the polar phonons' energy from each band edge, and α is the Fröhlich coupling. The model leaves out short-range forces, which can trap a carrier whatever its α.", "Here k is in the reciprocal vectors of the cell that is given.", "The remaining notes are on the crystal's structure and ground state.", "The gap in r²SCAN is typically 20 to 30% too narrow, by our tests."], "caution": "Some of these results are doubtful; see the notes after them.", "structure": {"cell": {"a": 7.1, "b": 5.826, "c": 5.427}, "sites": [["La", "2a", 0, 0.1499, 0], ["Mg", "4b", 0.2454, 0.3397, 0.485], ["V", "2a", 0, 0.8051, 0.4786], ["N", "2a", 0, 0.1201, 0.5212], ["N", "2a", 0, 0.7665, 0.1488], ["N", "4b", 0.2074, 0.6729, 0.6067]], "relaxed_in": "r²SCAN", "starting_structure": "a calculated one from the Alexandria database"}, "values": {"electron_frohlich_coupling": null, "electron_polaron_binding_meV": null, "electron_polaron_mass_m_e": null, "hole_frohlich_coupling": 2.3, "hole_polaron_binding_meV": 161, "hole_polaron_mass_m_e": 3.4, "mean_longitudinal_polar_phonon_meV": 68}, "ground_state": {"method": "r²SCAN", "program": "dft", "energy_above_hull_meV_per_atom": 0, "magnetic_order": "none"}, "notes_on_the_results": {"notes": ["ε∞ is 5.92 and ε₀ is 14.9, and 1/ε∞ − 1/ε₀, as a mean over directions, is 0.102. The longitudinal polar modes that screen most lie between 23 and 104 meV. One mean stands for them only roughly.", "Electrons, at a point near k = (0.4, 0.5, 0.01): the conductivity mass is 2.4, and α uses ⟨√m⟩² = 2.8, over 2 bands. Summed over the polar modes, α is 2.43, and with a mean phonon of 69 meV the length √(ħ/2mω) is 4.5 Å. The polaron is bound by 173 meV, and its mass is 4.3. With the band's anisotropy, the coupling is taken to add to the polaron's mass as α = 2.80 would in a round band. The bands' mixing, which is left out, would make the polaron heavier. By direction and band, the masses run from about 1.5 to 8.0 or more, so one mass stands for them only roughly. So heavy a carrier, with so short a length, may really be a small polaron, which this model doesn't describe. None of these numbers for the electrons counts as a value, since in r²SCAN another valley at a point near k = (0.5, 0.25, 0.42), or a flat stretch of the band, lies within 0.05 eV of their edge, and the model leaves that out.", "Holes, at the zone-boundary point k = (0, 0.5, 0): the conductivity mass is 1.8, and α uses ⟨√m⟩² = 2.3. Summed over the polar modes, α is 2.30, and with a mean phonon of 68 meV the length √(ħ/2mω) is 4.9 Å. The polaron is bound by 161 meV, and its mass is 3.4. With the band's anisotropy, the coupling is taken to add to the polaron's mass as α = 2.98 would in a round band. By direction and band, the masses run from about 0.78 to 7.2 or more, so one mass stands for them only roughly. So heavy a carrier, with so short a length, may really be a small polaron, which this model doesn't describe."]}, "run_times": {"this_property": ["r²SCAN DFPT Γ-point phonons, permittivity and Born charges with their ground state (16 atoms, 72 k-points, further k-points of its own for the field's response): 48 s on 16 vCPUs (AMD EPYC).", "r²SCAN single point with band energies, 2 runs (16 atoms, 48 k-points): 12 s (bands at 56 k-points) and 19 s (bands at 197 k-points) on 16 vCPUs (AMD EPYC).", "r²SCAN single point with band energies, 4 runs (16 atoms, 48 k-points): from 9 s (bands at 1 k-point) to 12 s (bands at 10 k-points) on 4 vCPUs (AMD EPYC), summing to 40 s.", "Together these used 24 vCPU-minutes."]}}